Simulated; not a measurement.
{"formula": "TiCuAg", "space_group": "P4/nmm", "property": "Bader charges", "method": {"name": "r²SCAN, with Bader's analysis of the density", "program": "our DFT code", "known_error": "In our tests on over 100 crystals, our DFT code's and VASP's mean charges of an element differed by 0.01 e in the median, and by about 0.3 e at most, in perchlorates, where our DFT code's match a calculation with all the electrons."}, "notes": ["A Bader charge is not an oxidation state: in a salt it's usually smaller, and in an alloy it also counts how the atoms share the space.", "Our own script averages the atoms' charges, and gives any maximum of the density on a bond between two like atoms of a non-metal or metalloid to those atoms.", "Electrons between the atoms, as in an electride, count as an atom's unless the density has a maximum there."], "caution": "Some of these results are doubtful; see the notes after them.", "structure": {"origin_choice": 2, "cell": {"a": 2.939, "c": 10.625}, "sites": [["Ti", "2c", 0.25, 0.25, 0.0881], ["Cu", "2c", 0.25, 0.25, 0.757], ["Ag", "2c", 0.25, 0.25, 0.4041]], "relaxed_in": "r²SCAN", "starting_structure": "a calculated one from the Alexandria database"}, "values": {"mean_charges_e": {"Ti": null, "Cu": -0.56, "Ag": -0.1}, "mean_basin_volumes_Å3": {"Ti": 12.7, "Cu": 15.3, "Ag": 17.2}, "electrons_outside_the_atoms_per_formula_unit": null}, "ground_state": {"method": "r²SCAN", "program": "our DFT code", "energy_above_hull_meV_per_atom": 69, "magnetic_order": "none"}, "notes_on_the_results": {"notes": ["The density has maxima away from the nuclei, whose 0.14 electrons per formula unit belong to no atom.", "Some are so faint that a small change of the density could remove them. Ti has +0.80 e with them and about +0.66 without, so its charge is not settled."]}, "run_times": {"this_property": ["Our DFT code, r²SCAN single point with Bader charges (6 atoms, 972 k-points): 28 s on 4 vCPUs (AMD EPYC)."]}}